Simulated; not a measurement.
{"formula": "CoBe12", "space_group": "I4/mmm", "property": "plasma frequency and Fermi velocity", "method": {"name": "r²SCAN", "program": "The DFT code and BoltzTraP2 26.3.1", "known_error": "In our tests on 28 metals, its plasma frequencies missed the measured ones by 13% in the median and were mostly too high, most of all in the magnets Fe and FeSn, at 1.7 and 2.6 times the measured."}, "notes": ["BoltzTraP2 interpolated the bands from 195 irreducible k-points. The sums over the Fermi surface are at 300 K, without spin–orbit coupling. The plasma frequency is Drude's, unscreened. All electrons are taken to have one mean free path λ, which isn't calculated. Correlations that make electrons heavier are left out.", "The remaining notes are on the crystal's structure and ground state.", "r²SCAN puts the magnetic metals Cr, Fe and Co too low in energy beside many of their compounds, so one that has been made can seem unstable, most of all where that element is among its competing phases."], "structure": {"cell": {"a": 7.144, "c": 4.075}, "sites": [["Co", "2a", 0, 0, 0], ["Be", "8f", 0.25, 0.25, 0.25], ["Be", "8i", 0.3449, 0, 0], ["Be", "8j", 0.2874, 0.5, 0]], "relaxed_in": "r²SCAN", "starting_structure": "a calculated one from the Materials Project"}, "values": {"plasma_frequency_eV": 3.76, "rms_fermi_velocity_1e5_m_per_s": 5.36, "resistivity_times_mean_free_path_1e-16_ohm_m2": 20.1, "lowest_plasma_frequency_eV": 3.55, "highest_plasma_frequency_eV": 4.13, "resistivity_times_mean_free_path_along_best_axis_1e-16_ohm_m2": 19.0, "resistivity_times_mean_free_path_along_worst_axis_1e-16_ohm_m2": 20.7}, "ground_state": {"method": "r²SCAN", "program": "dft", "energy_above_hull_meV_per_atom": 59, "magnetic_order": "none"}, "notes_on_the_results": {"notes": ["The plasma frequency is 3.55 eV in the ab plane and 4.13 along c, with a root mean square of 3.76. On their own k-mesh, these sums have 0.15 states per eV and atom at the Fermi level.", "The resistivity times λ is 20.7 × 10⁻¹⁶ Ω m² in the ab plane and 19.0 along c, with a harmonic mean of 20.1."]}, "run_times": {"this_property": ["r²SCAN single point with band energies (13 atoms, 500 k-points, bands at 84 k-points): 12 s on 4 vCPUs (AMD EPYC).", "r²SCAN single point with band energies, 2 runs (13 atoms, 500 k-points): 5 s (bands at 195 k-points) and 7 s (bands at 320 k-points) on 16 vCPUs (AMD EPYC).", "BoltzTraP2, band interpolation and Boltzmann transport, 2 runs (13 atoms, 6 bands): 9 s (84 irreducible k-points) and 9 s (195 irreducible k-points) on 4 vCPUs (AMD EPYC).", "Together these used 5.2 vCPU-minutes."]}}